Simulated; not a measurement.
{"formula": "Zr2Ag3", "space_group": "P4/nmm", "property": "plasma frequency and Fermi velocity", "method": {"name": "r²SCAN", "program": "The DFT code and BoltzTraP2 26.3.1", "known_error": "In our tests on 28 metals, its plasma frequencies missed the measured ones by 13% in the median and were mostly too high, most of all in the magnets Fe and FeSn, at 1.7 and 2.6 times the measured."}, "notes": ["BoltzTraP2 interpolated the bands from 275 irreducible k-points. The sums over the Fermi surface are at 300 K, without spin–orbit coupling. The plasma frequency is Drude's, unscreened. All electrons are taken to have one mean free path λ, which isn't calculated. Correlations that make electrons heavier are left out.", "These are the figures of the magnetic order that is given, and can change much with that order.", "The remaining notes are on the crystal's structure and ground state.", "r²SCAN can give a metal moments that are too large, or that the real one lacks, and can choose the wrong order."], "values": {"plasma_frequency_eV": 2.9, "rms_fermi_velocity_1e5_m_per_s": 4.59, "resistivity_times_mean_free_path_1e-16_ohm_m2": 27.9, "lowest_plasma_frequency_eV": 2.05, "highest_plasma_frequency_eV": 3.24, "resistivity_times_mean_free_path_along_best_axis_1e-16_ohm_m2": 22.3, "resistivity_times_mean_free_path_along_worst_axis_1e-16_ohm_m2": 56.3}, "structure": {"origin_choice": 2, "cell": {"a": 3.519, "c": 15.618}, "sites": [["Zr", "2c", 0.25, 0.25, 0.0602], ["Zr", "2c", 0.25, 0.25, 0.6462], ["Ag", "2c", 0.25, 0.25, 0.2543], ["Ag", "2c", 0.25, 0.25, 0.4548], ["Ag", "2c", 0.25, 0.25, 0.8383]], "relaxed_in": "r²SCAN", "starting_structure": "a calculated one, made by putting other elements into a structure from the Materials Project or the Crystallography Open Database and relaxing it with the learned potential PET-OMat"}, "ground_state": {"method": "r²SCAN", "program": "dft", "energy_above_hull_meV_per_atom": 15, "magnetic_order": "antiferromagnetic"}, "notes_on_the_results": {"notes": ["The plasma frequency is 3.24 eV in the ab plane and 2.05 along c, with a root mean square of 2.90. On their own k-mesh, these sums have 0.30 states per eV and atom at the Fermi level.", "The resistivity times λ is 22.3 × 10⁻¹⁶ Ω m² in the ab plane and 56.3 along c, with a harmonic mean of 27.9."]}, "run_times": {"this_property": ["r²SCAN single point with band energies, 5 runs (10 atoms, 484 k-points, spin-polarised): from 24 s (bands at 56 k-points) to 70 s (bands at 320 k-points) on 16 vCPUs (AMD EPYC), summing to 3.9 min.", "BoltzTraP2, band interpolation and Boltzmann transport, 3 runs (10 atoms): from 4 s (10 bands, 56 irreducible k-points) to 5 s (12 bands, 112 irreducible k-points) on 4 vCPUs (AMD EPYC), summing to 13 s.", "Together these used 64 vCPU-minutes."]}}